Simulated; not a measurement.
{"series": "added I (1/16 for each (1×1) cell), on bare fcc (100) faces of the class: metal", "what_changes": "the material, and with it the slab's cell and thickness", "about": "These values are gathered from the members' own records, and the series may have further members that aren't given here. A pair of members is compared in the methods that have both. The methods disagree on it if two put it in opposite orders, each by more than any stated margin, and it's otherwise too close to tell if one is within that margin. Signs are counted likewise. A percentage is null where the mean size is within the margin. Agreement between methods doesn't show that they're right.", "quantities": [{"quantity": "the mean energy of 1/2 I₂(g) → I(surface), in eV", "methods_and_checks": [{"for": ["bare Ag(100), at 0.8 per nm²", "bare Al(100), at 0.8 per nm²", "bare Au(100), at 0.7 per nm²", "bare Cu(100), at 1.0 per nm²", "bare Ir(100), at 0.9 per nm²", "bare Rh(100), at 0.9 per nm²"], "about": "r²SCAN+rVV10, on the lowest structures that a search on learned potentials and DFT's relaxations found. A mean or a change counts from the starting surface. RPBE and rev-vdW-DF2 are single points on the r²SCAN+rVV10 structures and lattice, and of those only rev-vdW-DF2 has dispersion. The cell keeps the untreated lattice, so a modified layer can be strained. Energies have no zero-point, thermal or spin–orbit terms, and none is a barrier. Against measurements, r²SCAN+rVV10 overbound atoms on metals by a mean 12% of their bonds (28% for halogens), where RPBE erred by 5%, and its shifts of levels were off by 38%. Both missed our marks."}, {"for": ["bare Ni(100), at 1.0 per nm²"], "about": "r²SCAN+rVV10, on the lowest structures that a search on learned potentials and DFT's relaxations found. A mean or a change counts from the starting surface. The cell keeps the untreated lattice, so a modified layer can be strained. Energies have no zero-point, thermal or spin–orbit terms, and none is a barrier. Against measurements, r²SCAN+rVV10 overbound atoms on metals by a mean 12% of their bonds (28% for halogens), where RPBE erred by 5%, and its shifts of levels were off by 38%. Both missed our marks."}], "members": [{"member": "bare Ag(100), at 0.8 per nm²", "note": "The added atoms lie on the surface, and break none of its back bonds.", "r²SCAN+rVV10": -1.96, "RPBE": -1.12, "rev-vdW-DF2": -1.62}, {"member": "bare Al(100), at 0.8 per nm²", "note": "The added atoms lie on the surface, and break none of its back bonds.", "r²SCAN+rVV10": -1.43, "RPBE": -0.99, "rev-vdW-DF2": -1.35}, {"member": "bare Au(100), at 0.7 per nm²", "note": "The added atoms lie on the surface, and break none of its back bonds.", "r²SCAN+rVV10": -1.53, "RPBE": -0.75, "rev-vdW-DF2": -1.27}, {"member": "bare Cu(100), at 1.0 per nm²", "note": "The added atoms lie on the surface, and break none of its back bonds.", "r²SCAN+rVV10": -2.25, "RPBE": -1.38, "rev-vdW-DF2": -1.88}, {"member": "bare Ir(100), at 0.9 per nm²", "note": "The added atoms lie on the surface, and break none of its back bonds.", "r²SCAN+rVV10": -2.79, "RPBE": -1.8, "rev-vdW-DF2": -2.43}, {"member": "bare Ni(100), at 1.0 per nm²", "note": "The added atoms lie on the surface, and break none of its back bonds. Its own record lists a doubt.", "r²SCAN+rVV10": -2.79, "RPBE": -1.86, "rev-vdW-DF2": -2.46}, {"member": "bare Rh(100), at 0.9 per nm²", "note": "The added atoms lie on the surface, and break none of its back bonds. Its own record lists a doubt.", "r²SCAN+rVV10": -3.06, "RPBE": -2.02, "rev-vdW-DF2": -2.71}], "agreement": {"margin": 0.03, "RPBE against r²SCAN+rVV10": {"on_each_member's_sign": {"agree": 7, "disagree": 0}, "on_each_pair's_order": {"agree": 19, "disagree": 1, "too_close_to_tell": 1}, "mean_difference": 0.841, "mean_absolute_difference_as_percent_of_the_mean_size": 37.3, "mean_absolute_difference_in_changes_between_members_as_percent_of_their_mean_size": 28.0}, "rev-vdW-DF2 against r²SCAN+rVV10": {"on_each_member's_sign": {"agree": 7, "disagree": 0}, "on_each_pair's_order": {"agree": 19, "disagree": 1, "too_close_to_tell": 1}, "mean_difference": 0.299, "mean_absolute_difference_as_percent_of_the_mean_size": 13.2, "mean_absolute_difference_in_changes_between_members_as_percent_of_their_mean_size": 13.2}}}, {"quantity": "the change of the work function, in eV", "methods_and_checks": [{"for": ["bare Ag(100), at 0.8 per nm²", "bare Al(100), at 0.8 per nm²", "bare Au(100), at 0.7 per nm²", "bare Cu(100), at 1.0 per nm²", "bare Ir(100), at 0.9 per nm²", "bare Rh(100), at 0.9 per nm²"], "about": "r²SCAN+rVV10, on the lowest structures that a search on learned potentials and DFT's relaxations found. A mean or a change counts from the starting surface. RPBE and rev-vdW-DF2 are single points on the r²SCAN+rVV10 structures and lattice, and of those only rev-vdW-DF2 has dispersion. The cell keeps the untreated lattice, so a modified layer can be strained. Energies have no zero-point, thermal or spin–orbit terms, and none is a barrier. Against measurements, r²SCAN+rVV10 overbound atoms on metals by a mean 12% of their bonds (28% for halogens), where RPBE erred by 5%, and its shifts of levels were off by 38%. Both missed our marks."}, {"for": ["bare Ni(100), at 1.0 per nm²"], "about": "r²SCAN+rVV10, on the lowest structures that a search on learned potentials and DFT's relaxations found. A mean or a change counts from the starting surface. The cell keeps the untreated lattice, so a modified layer can be strained. Energies have no zero-point, thermal or spin–orbit terms, and none is a barrier. Against measurements, r²SCAN+rVV10 overbound atoms on metals by a mean 12% of their bonds (28% for halogens), where RPBE erred by 5%, and its shifts of levels were off by 38%. Both missed our marks."}], "members": [{"member": "bare Ag(100), at 0.8 per nm²", "r²SCAN+rVV10": 0.15, "RPBE": 0.16, "rev-vdW-DF2": 0.12}, {"member": "bare Al(100), at 0.8 per nm²", "r²SCAN+rVV10": 0.03, "RPBE": 0.04, "rev-vdW-DF2": 0.06}, {"member": "bare Au(100), at 0.7 per nm²", "r²SCAN+rVV10": 0.04, "RPBE": 0.04, "rev-vdW-DF2": -0.01}, {"member": "bare Cu(100), at 1.0 per nm²", "r²SCAN+rVV10": -0.06, "RPBE": -0.04, "rev-vdW-DF2": -0.08}, {"member": "bare Ir(100), at 0.9 per nm²", "r²SCAN+rVV10": -0.51, "RPBE": -0.49, "rev-vdW-DF2": -0.52}, {"member": "bare Ni(100), at 1.0 per nm²", "note": "Its own record lists a doubt.", "r²SCAN+rVV10": -0.3, "RPBE": -0.28, "rev-vdW-DF2": -0.31}, {"member": "bare Rh(100), at 0.9 per nm²", "note": "Its own record lists a doubt.", "r²SCAN+rVV10": -0.27, "RPBE": -0.27, "rev-vdW-DF2": -0.31}], "agreement": {"margin": 0.03, "RPBE against r²SCAN+rVV10": {"on_each_member's_sign": {"agree": 6, "disagree": 0, "too_close_to_tell": 1}, "on_each_pair's_order": {"agree": 19, "disagree": 0, "too_close_to_tell": 2}, "mean_difference": 0.0114, "mean_absolute_difference_as_percent_of_the_mean_size": 5.9, "mean_absolute_difference_in_changes_between_members_as_percent_of_their_mean_size": 3.7}, "rev-vdW-DF2 against r²SCAN+rVV10": {"on_each_member's_sign": {"agree": 5, "disagree": 0, "too_close_to_tell": 2}, "on_each_pair's_order": {"agree": 19, "disagree": 0, "too_close_to_tell": 2}, "mean_difference": -0.0186, "mean_absolute_difference_as_percent_of_the_mean_size": 14.0, "mean_absolute_difference_in_changes_between_members_as_percent_of_their_mean_size": 10.8}}}]}